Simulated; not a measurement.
{"formula": "C22H24O16Sm2", "space_group": "P-1", "property": "relaxed structure and formation energy", "method": {"name": "r²SCAN+rVV10", "program": "our DFT code", "known_error": "On molecular and organic crystals with hydrogen in our tests, none with a Hubbard U, it put 14 formation energies 0.1 eV per atom below their measured enthalpies, and made volumes 5% too small, on average. Its competing phases and elements may have used any of our builds. Put on one zero, their energies agreed within 0.13 meV per atom in nine of ten, but about one magnetic run in fifty ended in another state."}, "notes": ["The hull is built from a list of measured and predicted phases of these elements, in the same method. Most of those were relaxed by a learned potential and then loosely by DFT, which in a few left the potential's cell as it was.", "The formation energy leaves out zero-point energy, which matters with so much hydrogen.", "An organic compound can lie far above the hull and still keep, since its bonds change only over high barriers.", "The groups are judged by their atoms' distances, and leave out bonds to metals.", "A label such as H1 counts that element's sites, in the structure's order.", "Our list of phases has no other structure of this formula, so none was compared.", "Sm is calculated as trivalent, with its 4f electrons held in the core, so their moment and levels are left out. Its PAW file is pslibrary's, regenerated with an added f projector that was set by agreement with VASP.", "Holding 4f in the core leaves false steps in formation energy from one lanthanide to the next. In our tests against measurement, and relative to La₂O₃, the sesquioxides in plain r²SCAN are bound too weakly by 0.4 eV for each Pr, 0.25 for Nd and 0.1 for Sm, and too strongly by up to 0.1 for Tb to Er and 0.2 for Tm. Gd's and Lu's, with 4f in the valence, are 0.15 and 0.2 too weak on that scale. The steps are smaller in alloys. The energy above the hull mostly cancels these steps. A frozen 4f shell overstates the lanthanides' contraction. In our r²SCAN tests against measured cells, insulators' volumes were typically 2% too large with Pr or Nd and 1 to 2% too small with Dy to Tm, against 0.5% too large with Y, La or Lu. Sm's empty 4f level may really lie below the conduction band, and narrow the gap.", "The gap in r²SCAN+rVV10 is usually too narrow, unless a real 4f level lies inside it."], "caution": "Some of these results are doubtful; see the notes after them.", "structure": {"cell": {"a": 6.776, "b": 10.096, "c": 10.38, "alpha": 90.84, "beta": 107.31, "gamma": 111.99}, "sites": [["Sm", "2i", 0.2417, 0.4107, 0.0795], ["H", "2i", 0.0734, 0.667, 0.6853], ["H", "2i", 0.0868, 0.8587, 0.1273], ["H", "2i", 0.0937, 0.8661, 0.3456], ["H", "2i", 0.1136, 0.4016, 0.5682], ["H", "2i", 0.1383, 0.5939, 0.4178], ["H", "2i", 0.2143, 0.7519, 0.122], ["H", "2i", 0.2354, 0.8406, 0.5888], ["H", "2i", 0.224, 0.121, 0.9878], ["H", "2i", 0.3272, 0.655, 0.6776], ["H", "2i", 0.3596, 0.3252, 0.4522], ["H", "2i", 0.4313, 0.0562, 0.7645], ["H", "2i", 0.4215, 0.2361, 0.9502], ["C", "2i", 0.0224, 0.4711, 0.5683], ["C", "2i", 0.1614, 0.5954, 0.6875], ["C", "2i", 0.1228, 0.1127, 0.2377], ["C", "2i", 0.1839, 0.9607, 0.4227], ["C", "2i", 0.194, 0.543, 0.8234], ["C", "2i", 0.2172, 0.097, 0.3837], ["C", "2i", 0.2623, 0.9465, 0.5591], ["C", "2i", 0.3324, 0.219, 0.4819], ["C", "2i", 0.3735, 0.0677, 0.6577], ["C", "2i", 0.4101, 0.2046, 0.6191], ["C", "2i", 0.4709, 0.6642, 0.278], ["O", "2i", 0.0389, 0.0051, 0.1479], ["O", "2i", 0.0619, 0.5368, 0.8893], ["O", "2i", 0.0686, 0.7589, 0.1023], ["O", "2i", 0.1315, 0.2373, 0.2138], ["O", "2i", 0.3488, 0.2153, 1.0206], ["O", "2i", 0.3515, 0.5002, 0.8739], ["O", "2i", 0.4146, 0.6784, 0.1505], ["O", "2i", 0.4221, 0.5412, 0.3137]], "relaxed_in": "r²SCAN+rVV10", "before_relaxation": {"source": "a measured one from the Crystallography Open Database", "space_group": "P-1", "cell": {"a": 6.919, "b": 10.165, "c": 10.591, "alpha": 93.47, "beta": 108.46, "gamma": 108.87}, "sites": [["Sm", "2i", 0.2448, 0.4152, 0.0785], ["H", "2i", 0.0578, 0.6515, 0.6884], ["H", "2i", 0.097, 0.844, 0.061], ["H", "2i", 0.0991, 0.8903, 0.3374], ["H", "2i", 0.104, 0.4114, 0.5676], ["H", "2i", 0.1197, 0.5857, 0.4293], ["H", "2i", 0.196, 0.749, 0.074], ["H", "2i", 0.2157, 0.861, 0.5601], ["H", "2i", 0.24, 0.153, 0.976], ["H", "2i", 0.2812, 0.6483, 0.6854], ["H", "2i", 0.3877, 0.3111, 0.4568], ["H", "2i", 0.3998, 0.0557, 0.7341], ["H", "2i", 0.41, 0.249, 0.953], ["C", "2i", 0.0196, 0.4716, 0.5662], ["C", "2i", 0.1422, 0.5913, 0.6905], ["C", "2i", 0.164, 0.1302, 0.2335], ["C", "2i", 0.1806, 0.9688, 0.4064], ["C", "2i", 0.1829, 0.5381, 0.8229], ["C", "2i", 0.2367, 0.1048, 0.3756], ["C", "2i", 0.247, 0.9516, 0.5399], ["C", "2i", 0.3515, 0.221, 0.4781], ["C", "2i", 0.3601, 0.068, 0.6444], ["C", "2i", 0.414, 0.2053, 0.6128], ["C", "2i", 0.4665, 0.6648, 0.2814], ["O", "2i", 0.008, 0.0341, 0.1442], ["O", "2i", 0.0397, 0.5073, 0.877], ["O", "2i", 0.1079, 0.7765, 0.0156], ["O", "2i", 0.245, 0.2491, 0.2136], ["O", "2i", 0.2774, 0.229, 0.9447], ["O", "2i", 0.3604, 0.5211, 0.881], ["O", "2i", 0.4116, 0.6803, 0.1559], ["O", "2i", 0.4226, 0.5472, 0.3125]]}}, "values": {"formation_energy_eV_per_atom": -0.844, "energy_above_hull_meV_per_atom": 113, "band_gap_eV": 3.74, "gap_is_direct": false, "least_direct_gap_eV": 3.84, "density_g_per_cm3": 2.26, "volume_Å3_per_atom": 9.72, "magnetic_order_without_4f_moments": "none", "covalent_groups_of_non_metals_per_formula_unit": {"C6H8O4": 1, "H2O": 4, "C8H4O4": 2}, "dimensions_of_bonding": 2, "is_polar": false, "nearest_neighbours_Å": {"H–O": 0.98, "H–C": 1.08, "C–O": 1.25, "C–C": 1.39, "Sm–O": 2.3}, "neighbours": {"Sm": "9 O at 2.30 to 2.61 Å", "H1, H3, H4, H5, H7, H9, H10 and H11": "1 C at 1.08 to 1.10 Å", "H2 and H6": "1 O at 0.98 to 0.99 Å, facing 1 O at 1.65 to 1.73 Å (O–H···O 161 to 164°)", "H8 and H12": "1 O at 0.98 Å, facing 1 O at 1.75 to 1.88 Å (O–H···O 151 to 164°)", "C1 and C2": "2 H at 1.09 to 1.10 Å (108 to 110° apart) and 2 C at 1.50 to 1.54 Å (C–C–C 111 to 112°)", "C3, C5 and C11": "2 O at 1.25 to 1.29 Å (118 to 124° apart) and 1 C at 1.48 to 1.50 Å", "C4, C7, C8 and C9": "1 H at 1.08 Å and 2 C at 1.39 to 1.40 Å (C–C–C 120°)", "C6 and C10": "3 C at 1.39 to 1.50 Å", "O1": "1 C at 1.25 Å", "O2 and O6": "1 C at 1.26 to 1.27 Å and 2 Sm at 2.41 to 2.61 Å", "O3 and O5": "2 H at 0.98 to 0.99 Å (106 to 111° apart) and 1 Sm at 2.40 to 2.47 Å", "O4, O7 and O8": "1 C at 1.25 to 1.29 Å and 1 Sm at 2.30 to 2.51 Å"}, "shortest_distances_of_other_pairs_Å": {"Sm–C": 2.86}, "lowest_mixture_of_other_formulas": [{"formula": "H2O", "space_group": "R-3", "share_of_atoms": 0.445, "formation_energy_eV_per_atom": -1.067, "structure_is_from": "the Materials Project"}, {"formula": "C", "share_of_atoms": 0.336}, {"formula": "Sm(OH)3", "space_group": "P6_3/m", "share_of_atoms": 0.164, "formation_energy_eV_per_atom": -2.14, "structure_is_from": "the Materials Project"}, {"formula": "Sm(CO3)(OH)", "space_group": "P2_12_12_1", "share_of_atoms": 0.055, "formation_energy_eV_per_atom": -2.39, "structure_is_from": "the Materials Project"}], "energy_above_that_mixture_meV_per_atom": 113}, "measured": ["The calculation began from the structure of COD 7063618 (Sen et al., New Journal of Chemistry, 2025, doi:10.1039/D4NJ05061D)."], "notes_on_the_results": {"notes": ["DFT reaches this structure both by itself and after a learned potential has taken the relaxation's first steps. No distortion of lower symmetry was looked for, except any that an order of spins or orbitals brings, so the crystal may be unstable against one.", "The crystal's relaxation moved far from the starting structure.", "Its volume ends 5% smaller than in the measured structure from which it began. The calculation leaves out thermal and zero-point expansion.", "Through its 9 O, Sm shares edges with 2 Sm. That count leaves out C.", "The strongest bonds, judged by their lengths, form layers, and the shortest contact between those is H–O at 1.65 Å. Between atoms other than H it is O–O at 2.61 Å.", "The formation energy is relative to rhombohedral Sm, H₂ molecules, graphite and O₂ molecules.", "No moments survive from a start with parallel spins.", "The band gap is indirect, from the zone-boundary point k = (0, 0, 0.5) to the zone-boundary point k = (0.5, −0.5, 0). The least direct gap lies at a point near k = (−0.52, 0.54, 0.18). Here k is in the reciprocal axes of the conventional cell."]}, "run_times": {"relaxation_and_ground_state": ["The learned potential PET-OMat, first guess at the structure, which DFT may not use (64 atoms): 38 s on 4 vCPUs (AMD EPYC).", "Our DFT code, r²SCAN+rVV10 single point, 2 runs (64 atoms, 18 k-points, spin-polarised): 20 to 21 s each on 16 vCPUs (AMD EPYC).", "Our DFT code, r²SCAN+rVV10 relaxation, 3 runs (64 atoms): from 30 s (12 k-points, 12 steps) to 36 s (18 k-points, 11 steps) on 16 vCPUs (AMD EPYC), summing to 98 s.", "Our DFT code, r²SCAN+rVV10 single point with band energies, 2 runs (64 atoms, 18 k-points): 23 s (bands at 44 k-points) and 29 s (bands at 78 k-points) on 16 vCPUs (AMD EPYC).", "Together these used 53 vCPU-minutes."]}}